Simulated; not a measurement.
{"formula": "YAgOTe", "space_group": "P4/nmm", "property": "lattice thermal conductivity", "of": {"temperature_K": 600}, "method": {"name": "the phonons' Boltzmann equation with three-phonon, four-phonon and isotope scattering, and wave-like tunnelling between branches, on forces from r²SCAN", "program": "The DFT code, phono3py 4.13 and FourPhonon 1.3, with our own scripts for the force constants", "known_error": "In our tests near 300 K, some in PBEsol, crystals that were too anharmonic for this method or had imaginary modes came out at 0.3 to 4 times the measured value."}, "notes": ["The crystal is taken as perfectly ordered, and any mixing of its elements on one kind of site, as in a solid solution, would usually lower the conductivity, and greatly if their masses differ widely.", "Wavevectors q are in the reciprocal axes of the conventional cell.", "The values leave out spin–orbit coupling.", "The remaining notes are on the crystal's structure and ground state.", "r²SCAN puts Cu's and Ag's filled d levels too high, so such a compound's gap is typically 0.6 to 1.1 eV too narrow, and can close.", "With spin–orbit coupling a gap in r²SCAN is usually too narrow, so it needn't be nearer the real one than the gap without."], "caution": "Some of these results are doubtful; see the notes after them.", "values": {"conductivity_W_per_m_K": null}, "structure": {"origin_choice": 2, "cell": {"a": 4.04, "c": 10.012}, "sites": [["Ag", "2a", 0.75, 0.25, 0], ["Y", "2c", 0.25, 0.25, 0.3954], ["O", "2b", 0.75, 0.25, 0.5], ["Te", "2c", 0.25, 0.25, 0.7903]], "relaxed_in": "r²SCAN", "starting_structure": "a calculated one from the Alexandria database"}, "ground_state": {"method": "r²SCAN", "program": "dft", "energy_above_hull_meV_per_atom": 36, "magnetic_order": "none"}, "notes_on_the_results": {"notes": ["The conductivity isn't settled, since at 600 K the calculated widths of its phonons are on average 14.7% of their frequencies, and we trust this perturbation theory only up to 8%. The fitted force constants give no imaginary phonon.", "The solution itself came to 0.97 W/(m K), as a mean over directions. That and the figures below may be far off, and count as no values. In our tests, crystals that were too anharmonic mostly came out at 0.4 to 0.9 times their measured conductivities, but CuI at 4 times. The force constants were fitted to the forces in 90 randomly displaced supercells, with Born charges found by perturbation theory with r²SCAN.", "By direction, the solution came to 1.26 W/(m K) in the plane of a and b, and 0.39 along c.", "The heat capacity is 1.98 MJ/(m³ K). In displacements as large as classical thermal motion's, the cubic forces are 26% of the harmonic ones. The strongest bonds set that figure, which says little of a loosely held atom. Over all the modes, most of which carry little heat, the phonons' widths are on average 14.7% of their frequencies. Four-phonon collisions make 17% of the scattering of those that carry the heat.", "Half of the heat is carried by phonons below 160 cm⁻¹, and nine tenths below 445, in a spectrum that reaches 543 and whose widest gap runs from 250 to 307. Half is carried by free paths of over 1.1 nm, in modes that hold 9.9% of the heat capacity. Half is carried by phonons that are faster than 2.2 km/s, and half by those that live longer than 0.45 ps. These medians follow whichever modes still carry the heat, so more scattering can raise them. Those figures are of the mean over directions. In the worst one, half of the heat is carried by modes that hold 0.12% of the heat capacity, and the carriers' velocities have a median component that way of 1.6 km/s, and their lifetimes a median of 3.4 ps. In the best, those are 7.4%, 1.8 km/s and 0.42 ps.", "By frequency, in steps of 50 cm⁻¹ from zero, the shares of the heat are 24, 16, 9, 5, 5, 0, 7, 17, 10 and 5%, with 3% above 500. By branch, counted from the lowest at each wavevector, the first 6 carry 8, 9, 8, 4, 4 and 2%, and the other 18 together 66%.", "These are the 8 modes with the largest shares of the heat on this mesh of 1,125 wavevectors, each with its number of equivalent wavevectors, its frequency, speed and lifetime, and their joint share: branch 3 at q = (0, 0, 1/5), ×2, 27 cm⁻¹, 3.9 km/s, 13 ps, 2.6%; branch 1 at q = (1/15, 0, 0), ×4, 11 cm⁻¹, 2.0 km/s, 17 ps, 1.4%; branch 3 at q = (1/15, 0, 0), ×4, 24 cm⁻¹, 3.7 km/s, 4.1 ps, 1.2%; branch 2 at q = (1/15, 0, 1/5), ×8, 20 cm⁻¹, 2.2 km/s, 5.5 ps, 1.1%; branch 2 at q = (1/15, 1/15, 1/5), ×8, 24 cm⁻¹, 2.1 km/s, 6.7 ps, 1.0%; branch 3 at q = (1/15, 0, 1/5), ×8, 32 cm⁻¹, 3.0 km/s, 2.7 ps, 1.0%; branch 2 at q = (1/15, 0, 0), ×4, 14 cm⁻¹, 2.4 km/s, 7.3 ps, 0.8%; branch 1 at q = (1/15, 0, 1/5), ×8, 18 cm⁻¹, 2.2 km/s, 4.0 ps, 0.8%. The modes nearest Γ also stand for the longer waves that the mesh misses, so their shares, and those of the lowest frequencies, depend on the mesh. The four-phonon rates are sampled at random, so the lifetime and share of a mode that is scattered mostly that way can be far off.", "It would be 18% higher without four-phonon scattering, the same with one isotope of each element, and 3% lower by relaxation times, which treat every collision as resisting the flow. Tunnelling between modes gives 23% of it, or 0.23 W/(m K), which is left out of the shares of the heat above. Our own correction for the longest sound waves, which phono3py's mesh samples poorly, gives 4% of the conductivity. In grains of 100 nm, whose walls scatter every phonon, it is 0.94 W/(m K), or 97% as much. That includes 0.23 W/(m K) of tunnelling, which was calculated again with the walls' scattering added to the modes' widths. Of the heat in those grains, tunnelling aside, half is carried below 176 cm⁻¹ and nine tenths below 447, and the lowest three branches carry 22%. With tunnelling, the conductivity within such a grain is 1.23 W/(m K) along a, 1.23 along b and 0.36 along c. Tunnelling isn't calculated again for the mean values without four-phonon scattering and with one isotope of each element, but is held at 0.23 W/(m K).", "By the fitted force constants, the lowest optical mode at Γ is 42 cm⁻¹, moving the atoms mostly perpendicular to c, with 60% of its kinetic energy on Ag and 32% on Y; and the lowest mode of the waves that double the cell, at Z, is 23 cm⁻¹, moving the atoms mostly perpendicular to c, with 72% of its kinetic energy on Y, 16% on Te and 11% on O. Under 40 cm⁻¹ the fit can be off by tens of cm⁻¹, and can hide a weak instability. A mode can be low because its atoms are heavy, so these shares needn't show which atom is held most loosely.", "At 600 K its phonons are strongly damped. Heat then also shifts their frequencies, which is left out, and can change the value by a third or more.", "A separate calculation of its harmonic spectrum, by frozen waves, found no imaginary mode at its own wavevectors."]}, "run_times": {"this_property": ["Drawing of randomly displaced supercells: 1 s on 4 vCPUs (AMD EPYC).", "r²SCAN single point, 84 runs: from 15 s (24 atoms, 12 k-points) to 51 s (40 atoms, 2×2×2 k-mesh) on 4 vCPUs (AMD EPYC), summing to 42 min.", "r²SCAN single point, 10 runs: from 12 s (40 atoms, 12 k-points) to 31 s (40 atoms, 3×3×3 k-mesh) on 16 vCPUs (AMD EPYC), summing to 2.8 min.", "r²SCAN DFPT permittivity and Born charges with their ground state (8 atoms, 100 k-points, further k-points of its own for the field's response): 80 s on 4 vCPUs (AMD EPYC).", "phono3py and FourPhonon, phonon Boltzmann transport with three-phonon scattering and randomly sampled four-phonon processes, after a fit of force constants to given forces (8 atoms, 1,125 three-phonon q-points): 2.6 min on 16 vCPUs (AMD EPYC).", "Together these used 4.3 vCPU-hours."]}}